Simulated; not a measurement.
{"formula": "Li3Pt2Ge2", "space_group": "R-3m", "property": "relaxed structure and formation energy", "method": {"name": "r²SCAN", "program": "our DFT code", "known_error": "On alloys and other crystals with few anions or none in our tests, it missed measured formation enthalpies by 0.05 eV per atom and volumes by 1.5% on average. Its competing phases and elements may have used any of our builds. Put on one zero, their energies agreed within 0.13 meV per atom in nine of ten, but about one magnetic run in fifty ended in another state."}, "notes": ["A learned potential took the relaxation's first steps, and DFT finished it. No distortion of lower symmetry was looked for, except any that an order of spins or orbitals brings, so the crystal may be unstable against one.", "The values with spin–orbit coupling rest on a further run, with no atom moved. All the others leave it out. In our tests on six compounds, our DFT code and VASP differed by 0.01 eV per atom on average in the coupling's effect on the formation energy.", "The hull is built from a list of measured and predicted phases of these elements, in the same method. Most of those were relaxed by a learned potential and then loosely by DFT, which in a few left the potential's cell as it was.", "In our tests the cohesive energies of 22 transition metals missed by 0.4 eV per atom on average, and a compound carries its elements' errors in proportion.", "The states at the Fermi level are averaged over about 0.1 eV.", "A label such as Li1 counts that element's sites, in the structure's order.", "The formation energy is relative to bcc Li, fcc Pt and diamond Ge."], "caution": "Some of these results are doubtful; see the notes after them.", "structure": {"cell": {"a": 4.267, "c": 19.885}, "sites": [["Li", "3a", 0, 0, 0], ["Li", "6c", 0, 0, 0.1374], ["Pt", "6c", 0, 0, 0.2735], ["Ge", "6c", 0, 0, 0.4073]], "relaxed_in": "r²SCAN", "before_relaxation": {"source": "a guess, made by putting other elements into another crystal's structure, and relaxing or resizing it with learned potentials", "space_group": "R-3m", "cell": {"a": 4.272, "c": 19.776}, "sites": [["Li", "3a", 0, 0, 0], ["Li", "6c", 0, 0, 0.1358], ["Pt", "6c", 0, 0, 0.2726], ["Ge", "6c", 0, 0, 0.4064]]}}, "values": {"formation_energy_eV_per_atom": -0.67, "energy_above_hull_meV_per_atom": 0, "cohesive_energy_eV_per_atom": 4.08, "band_gap_eV": 0.0, "states_at_fermi_level_per_eV_per_atom": 0.3, "unenhanced_sommerfeld_coefficient_mJ_per_K2_per_mol_of_atoms": 0.71, "density_g_per_cm3": 8.84, "volume_Å3_per_atom": 14.93, "magnetic_order": "none", "formation_energy_with_spin_orbit_eV_per_atom": -0.65, "band_gap_with_spin_orbit_eV": 0.0, "states_at_fermi_level_with_spin_orbit_per_eV_per_atom": 0.31, "dimensions_of_bonding": 3, "is_polar": false, "nearest_neighbours_Å": {"Pt–Ge": 2.48, "Li–Pt": 2.71, "Li–Li": 2.73}, "neighbours": {"Li1": "2 Li at 2.73 Å, 6 Pt at 2.74 Å and 6 Ge at 2.87 Å", "Li2": "4 Pt (1 at 2.71 and 3 at 2.91 Å), 4 Li at 2.73 Å and 3 Ge at 2.77 Å", "Pt": "4 Ge (3 at 2.48 and 1 at 2.66 Å) and 7 Li (1 at 2.71, 3 at 2.74 and 3 at 2.91 Å)", "Ge": "4 Pt (3 at 2.48 and 1 at 2.66 Å) and 6 Li (3 at 2.77 and 3 at 2.87 Å)"}, "shortest_distances_of_other_pairs_Å": {"Pt–Pt": 3.42, "Ge–Ge": 3.69}, "lowest_mixture_of_other_formulas": [{"formula": "Li2PtGe", "space_group": "F-43m", "share_of_atoms": 0.708, "formation_energy_eV_per_atom": -0.66, "structure_is_by_analogy": true}, {"formula": "Li4Pt7Ge6", "space_group": "Im-3m", "share_of_atoms": 0.231, "formation_energy_eV_per_atom": -0.671, "structure_is_from": "Alexandria"}, {"formula": "Li3Pt2Ge4", "space_group": "C2/m", "share_of_atoms": 0.061, "formation_energy_eV_per_atom": -0.534, "structure_is_from": "Alexandria"}], "energy_above_that_mixture_meV_per_atom": -15}, "notes_on_the_results": {"notes": ["Learned potentials relaxed some other structures of this formula and put them higher, and DFT didn't calculate them, so one may still be lower.", "The relaxed crystal is itself among the listed phases, one built by analogy with a form of Li₃Pd₂Ge₂.", "No moments survive from a start with parallel spins."]}, "run_times": {"relaxation_and_ground_state": ["The learned potential PET-MAD, first guess at the structure, which DFT may not use (7 atoms): 13 s on 4 vCPUs (AMD EPYC).", "Our DFT code, r²SCAN single point, 4 runs (7 atoms): from 6 s (320 k-points, light settings) to 16 s (864 k-points) on 4 vCPUs (Intel Xeon), summing to 41 s.", "Our DFT code, r²SCAN relaxation (7 atoms, 392 k-points, 6 steps): 16 s on 4 vCPUs (Intel Xeon).", "Our DFT code, r²SCAN single point with band energies (7 atoms, 500 k-points, bands at 213 k-points): 11 s on 4 vCPUs (Intel Xeon).", "Our DFT code, r²SCAN single point with density of states (7 atoms, 196 k-points, 1,568-point k-mesh for the density of states): 14 s on 4 vCPUs (Intel Xeon).", "Our DFT code, r²SCAN+SOC single point with density of states (7 atoms, 196 k-points, 1,568-point k-mesh for the density of states): 26 s on 16 vCPUs (Intel Xeon).", "Together these used 13 vCPU-minutes."]}}